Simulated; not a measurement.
{"formula": "CuZnV2O7", "space_group": "C2", "property": "band gap", "method": {"name": "HSE06, without phonons or spin–orbit coupling", "program": "dft", "known_error": "In our tests on nine magnetic oxides of copper, HSE06's gap was always wider than the measured one, by 1.4 eV on average."}, "notes": ["The least direct gap is taken within one spin.", "HSE06's band edges were sought on its k-mesh, at points where the ground state's bands lie at or near their edges, and where its own levels pointed to a narrower gap. So a place that symmetry doesn't fix is usually taken from those bands, and is only rough.", "Excitations within a partly filled d shell can absorb light far below this gap.", "Coordinates of k are in the reciprocal axes of the conventional cell.", "The remaining notes are on the crystal's structure and ground state.", "r²SCAN can choose the wrong magnetic order, or give one to a crystal that really has none."], "structure": {"cell": {"a": 7.597, "b": 8.092, "c": 10.089, "beta": 110.5}, "sites": [["Cu", "4c", 0.197, 0, 0.2369], ["Zn", "4c", 0.1636, 0.8539, 0.7289], ["V", "4c", 0.2254, 0.6544, 0.036], ["V", "4c", 0.2387, 0.1866, 0.5435], ["O", "2a", 0, 0.564, 0], ["O", "2b", 0, 0.2428, 0.5], ["O", "4c", 0.1209, 0.8399, 0.3532], ["O", "4c", 0.1133, 0.0309, 0.8508], ["O", "4c", 0.2376, 0.1809, 0.1246], ["O", "4c", 0.2146, 0.6602, 0.6097], ["O", "4c", 0.2239, 0.511, 0.367], ["O", "4c", 0.2717, 0.3368, 0.8885]], "relaxed_in": "r²SCAN", "starting_structure": "a calculated one from the Materials Project"}, "values": {"band_gap_eV": 3.33, "gap_type": "between opposite spins", "valence_top_at": "near k = (0, 0.4, 0)", "conduction_bottom_at": "near k = (0.25, 0, −0.51)", "least_direct_gap_eV": 3.6, "least_direct_gap_at": "near k = (0.67, 0, −0.5)", "sizes_of_the_largest_moments_within_atomic_spheres_μB": {"Cu": 0.76}}, "ground_state": {"method": "r²SCAN", "program": "dft", "energy_above_hull_meV_per_atom": 3, "band_gap_eV": 1.28, "magnetic_order": "ferromagnetic"}, "notes_on_the_results": {"notes": ["The valence top is in the majority spin, and the conduction bottom in the other."]}, "run_times": {"this_property": ["HSE06 single point with band energies (22 atoms, 30 k-points, bands at 6 k-points, spin-polarised): 2.0 min on 16 vCPUs (AMD EPYC)."]}}